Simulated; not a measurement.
{"formula": "FePdO4", "space_group": "I4_1md", "property": "lattice thermal conductivity", "of": {"temperature_K": 600}, "method": {"name": "the phonons' Boltzmann equation by relaxation times, with three-phonon and isotope scattering but none by electrons or spins, and wave-like tunnelling between branches, on forces from r²SCAN+U", "program": "The DFT code and phono3py 4.13, with our own scripts for the force constants", "known_error": "In our tests near 300 K, some in PBEsol, crystals that were too anharmonic for this method or had imaginary modes came out at 0.3 to 4 times the measured value."}, "notes": ["The crystal is taken as perfectly ordered, and any mixing of its elements on one kind of site, as in a solid solution, would usually lower the conductivity, and greatly if their masses differ widely.", "The forces are those of the ferromagnetic state that was calculated, at 0 K. Heat that the spins carry is left out, and so is their scattering of phonons. That scattering would lower the lattice's part, above all where the spins are disordered. In r²SCAN+U the crystal has no gap, or one of under 0.1 eV. Heat that electrons carry, which is most of a good metal's, is left out, and so is their scattering of phonons. In our test, InAs, InSb and black phosphorus, whose calculated gaps are under 0.1 eV, came within 13% of their measured conductivities. Cu, TiC and θ-TaN came within 15% of the lattice's part in published calculations that have that scattering, but W was 4 times as high. Al was about 2 to 3.5 times as high as published even without it. TiN, HfN, TaC and NbC, which were checked for their high values, were 4 to 9 times as high as published lattice parts.", "An element's sites are numbered in the order in which the structure lists them.", "The supercells' electrons are smeared by 0.2 eV, which weakens any anomaly that comes from the Fermi surface.", "Wavevectors q are in the reciprocal axes of the conventional cell.", "The remaining notes are on the crystal's structure and ground state.", "r²SCAN+U can choose the wrong magnetic order, or give one to a crystal that really has none."], "caution": "Some of these results are doubtful; see the notes after them.", "structure": {"cell": {"a": 6.378, "c": 6.06}, "sites": [["Fe", "4a", 0, 0, 0], ["Pd", "4a", 0, 0, 0.4964], ["O", "8b", 0, 0.1914, 0.7552], ["O", "8b", 0, 0.1921, 0.2384]], "relaxed_in": "r²SCAN+U (U = 2.5 eV on Fe)", "starting_structure": "a calculated one from the Alexandria database"}, "values": {"conductivity_W_per_m_K": null}, "ground_state": {"method": "r²SCAN+U", "program": "dft", "energy_above_hull_meV_per_atom": 95, "magnetic_order": "ferromagnetic"}, "notes_on_the_results": {"notes": ["The conductivity isn't settled, since the fitted force constants give imaginary phonons, among them a long sound wave of 11i cm⁻¹ at q = (1/7, 0, 0) (in the Brillouin zone of I4_1md), moving the atoms mostly perpendicular to c, with 42% of its kinetic energy on Pd, 37% on O (21% on O1 and 16% on O2) and 21% on Fe, so the crystal may be unstable at 0 K in this method, though the error from the fit or the k-points can be as large in a soft mode.", "With the imaginary modes simply left out, phono3py gives 6.3 W/(m K) at 600 K, as a mean over directions, with principal values from 5.7 to 7.3. That is by relaxation times and tunnelling, and without four-phonon scattering. It may be far off, and counts as no value. In our test in DFT, five real crystals with modes of up to 110i cm⁻¹ came out at 0.3 to 1.9 times their measured conductivities.", "A separate calculation of its harmonic spectrum, by frozen waves, found no imaginary mode at its own wavevectors.", "The remaining notes are on the crystal's structure and ground state.", "The crystal comes out as a metal with its U, which suits insulators: a U favours moments, and an order of charges or orbitals that would open a gap can be missed."]}, "run_times": {"this_property": ["Drawing of randomly displaced supercells: 2 s on 4 vCPUs (AMD EPYC).", "r²SCAN+U single point, 122 runs (spin-polarised): from 25 s (36 atoms, 48 k-points) to 3.5 min (60 atoms, 96 k-points) on 16 vCPUs (AMD EPYC), summing to 2.3 h.", "phono3py, harmonic phonons, after a fit of force constants to given forces (12 atoms, 686 q-points): 41 s on 16 vCPUs (AMD EPYC).", "phono3py, phonon Boltzmann transport by relaxation times with three-phonon scattering, after a fit of force constants to given forces (12 atoms, 686 q-points): 2.0 min on 16 vCPUs (AMD EPYC).", "Together these used 38 vCPU-hours."]}}